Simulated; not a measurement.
{"formula": "BiCuMgS3", "space_group": "P2_1/m", "property": "lattice thermal conductivity", "of": {"temperature_K": 300}, "method": {"name": "harmonic phonons by finite displacements in r²SCAN", "program": "Our DFT code for the forces and phonopy 4.13 for the interpolation, with our own scripts for the force constants and sums", "known_error": "In our tests of r²SCAN, 11 of 136 crystals with a measured structure had an imaginary mode, and in 7 crystals whose lowest mode was at 20i to 73i cm⁻¹, VASP's lay within 9 cm⁻¹ of it."}, "notes": ["The vibrations are calculated without spin–orbit coupling, which can shift them with such heavy atoms.", "The remaining notes are on the crystal's structure and ground state.", "The ground state's two gaps alone don't show whether spin–orbit coupling has inverted the bands.", "r²SCAN puts Cu's and Ag's filled d levels too high, so such a compound's gap is typically 0.6 to 1.1 eV too narrow, and can close.", "With spin–orbit coupling a gap in r²SCAN is usually too narrow, unless the bands are inverted, so it needn't be nearer the real one than the gap without."], "caution": "Some of these results are doubtful; see the notes after them.", "structure": {"cell": {"a": 7.793, "b": 3.857, "c": 8.235, "beta": 103.99}, "sites": [["Bi", "2e", 0.1905, 0.25, 0.2154], ["Cu", "2e", 0.0888, 0.25, 0.566], ["Mg", "2e", 0.6665, 0.25, 0.1682], ["S", "2e", 0.0993, 0.25, 0.8631], ["S", "2e", 0.5734, 0.25, 0.8517], ["S", "2e", 0.766, 0.25, 0.4816]], "relaxed_in": "r²SCAN", "starting_structure": "a calculated one from the Alexandria database"}, "values": {"conductivity_W_per_m_K": null}, "ground_state": {"method": "r²SCAN", "program": "our DFT code", "energy_above_hull_meV_per_atom": 78, "magnetic_order": "none"}, "notes_on_the_results": {"notes": ["No conductivity was calculated, since the Boltzmann equation needs every phonon to be real.", "There are imaginary modes at 4 of the 8 wavevectors that were calculated. The lowest calculated mode is 26i cm⁻¹ at Γ. It has 47% of its kinetic energy on S and 43% on Bi, and moves the atoms mostly along b. S moves furthest. So the crystal would distort at 0 K, unless zero-point motion prevents it. Heat can make such a structure stable, which harmonic phonons can't show."]}, "run_times": {"this_property": ["Our DFT code, r²SCAN single point, 97 runs: from 12 s (12 atoms, 288 k-points) to 96 s (24 atoms, 144 k-points) on 16 vCPUs, summing to 70 min.", "Our DFT code, r²SCAN DFPT permittivity and Born charges with their ground state (12 atoms, 168 k-points, further k-points of its own for the field's response): 77 s on 16 vCPUs (AMD EPYC).", "phonopy, phonon spectrum and thermal properties from given force constants (12 atoms): 6 s on 4 vCPUs (Intel Xeon).", "phonopy, phonon density of states from given force constants (12 atoms): 2 s on 4 vCPUs (Intel Xeon).", "Together these used 19 vCPU-hours."]}}